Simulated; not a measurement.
{"formula": "BaCaMg2Rh", "space_group": "P4/mmm", "property": "orbital make-up of the electronic states", "method": {"name": "r²SCAN, with Löwdin's projections of the states", "program": "our DFT code", "known_error": "In our tests on 61 crystals, our DFT code and VASP agreed within 0.05 eV on a centre and 1 point on a share nine times in ten, but another choice of orbitals often changes a share by 10 to 60% of itself, and typically moves a centre by 0.1 eV, or by 0.3 for an early metal's d and 0.7 for a metal's p."}, "notes": ["Our DFT code projects the states on free atoms' orbitals, made orthogonal by Löwdin's method, and our own script averages over energy, so counts and shares are approximate.", "A shell's centre is the mean energy of the middle 80% of its filled states, over all its element's atoms, and its marks are the means around their 10% and 90% points. Its count includes its share of the bonds, so a formally empty shell has one too.", "Energies are from the Fermi level, and states are counted down to −12 eV, or −17 for Ba 5p. A shell may have gaps between its marks, so its centre is a mean and needn't be a level. Weight in a distant band can pull a mark far out, and the centre too.", "Densities of states are of both spins, and are converged to about 5%, except beside narrow peaks and in dips. Those at the Fermi level are averaged over about 0.1 eV, so beside a steep edge they take in its tail.", "The rest of the states lies in shells that aren't named, such as most elements' outer s, or in no orbital, as between the atoms. Most metals' empty p shells aren't projected on, so their neighbours' counts and shares take in part of that weight.", "The empty d shells of Ba and Ca are projected on for the shares, and not for the counts.", "The d shells of Ba and Ca are wide enough to take in part of the neighbours' states, so their weight at the Fermi level can be too high.", "These states are calculated without spin–orbit coupling, which would split Ba 5p."], "caution": "The crystal's structure or ground state is in some doubt; see the notes after the results.", "structure": {"cell": {"a": 5.264, "c": 5.339}, "sites": [["Ba", "1a", 0, 0, 0], ["Ca", "1c", 0.5, 0.5, 0], ["Mg", "2e", 0, 0.5, 0.5], ["Rh", "1d", 0.5, 0.5, 0.5]], "relaxed_in": "r²SCAN", "starting_structure": "a calculated one from the Alexandria database"}, "values": {"filled_shells": {"Ba 5p": {"electrons_per_atom": 6.0, "centre_eV": -14.48, "lower_mark_eV": -14.6, "upper_mark_eV": -14.4}, "Rh 4d": {"electrons_per_atom": 9.1, "centre_eV": -2.03, "lower_mark_eV": -2.5, "upper_mark_eV": -1.5}}, "states_at_the_fermi_level_per_eV_per_atom": 0.57, "mean_states_per_eV_per_atom_in_ranges_from_the_fermi_level": {"−1.5 to 0 eV": 0.51, "−0.3 to 0 eV": 0.57, "0 to 0.3 eV": 0.65, "0 to 1.5 eV": 0.59}, "shares_at_the_fermi_level_percent": {"Ba 5d": 40, "Ca 3d": 14, "Rh 4d": 7, "the rest": 39}, "states_at_the_fermi_level_per_eV_per_atom_of_its_element": {"Ba 5d": 1.13, "Ca 3d": 0.41, "Rh 4d": 0.21}}, "ground_state": {"method": "r²SCAN", "program": "our DFT code", "energy_above_hull_meV_per_atom": 65, "magnetic_order": "antiferromagnetic"}, "notes_on_the_results": {"notes": ["Within 1.5 eV of the Fermi level the density of states, per eV and atom and averaged over about 0.1 eV, is highest (0.84) at +0.45 eV. It stays above half of that from −1.18 to +0.83 eV. Within 1.5 eV of the Fermi level it is lowest (0.28) at +0.95 eV.", "The remaining notes are on the crystal's structure and ground state.", "Only some starts reach its moments, and DFT often gives such a metal moments that the real one lacks, so this one's may not be real."]}, "run_times": {"this_property": ["Our DFT code, r²SCAN single point with density of states, 4 runs (10 atoms, 196 k-points, 1,092-point k-mesh for the density of states, spin-polarised): 50 to 59 s each on 16 vCPUs (AMD EPYC), summing to 3.7 min.", "Of these, the runs added for the analysis of the shells (methods run: r²SCAN) used 30 vCPU-minutes.", "Of these, the runs added for the analysis of the Fermi level (methods run: r²SCAN) used 29 vCPU-minutes.", "A calculation may also rest on runs that weren't added for it."]}}